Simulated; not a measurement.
{"formula": "Mn4InC2As", "space_group": "P-6m2", "property": "relaxed structure and formation energy", "method": {"name": "r²SCAN", "program": "dft", "known_error": "On magnetic metals in our tests, it missed measured formation enthalpies by 0.08 eV per atom and volumes by 2% on average. Its competing phases and elements may have used any of our builds. Put on one zero, their energies agreed within 0.13 meV per atom in nine of ten, but about one magnetic run in fifty ended in another state."}, "notes": ["A learned potential took the relaxation's first steps, and DFT finished it. No distortion of lower symmetry was looked for, except any that an order of spins or orbitals brings, so the crystal may be unstable against one.", "The hull is built from a list of measured and predicted phases of these elements, in the same method. Most of those were relaxed by a learned potential and then loosely by DFT, which in a few left the potential's cell as it was.", "In our tests the cohesive energies of 22 transition metals missed by 0.4 eV per atom on average, and a compound carries its elements' errors in proportion.", "A label such as Mn1 counts that element's sites, in the structure's order.", "Our list of phases has no other structure of this formula, so none was compared.", "r²SCAN can give a metal moments that are too large, or that the real one lacks, and can choose the wrong order."], "caution": "Some of these results are doubtful; see the notes after them.", "values": {"formation_energy_eV_per_atom": -0.066, "energy_above_hull_meV_per_atom": 126, "cohesive_energy_eV_per_atom": 4.24, "band_gap_eV": 0.0, "states_at_fermi_level_per_eV_per_atom": 0.16, "unenhanced_sommerfeld_coefficient_mJ_per_K2_per_mol_of_atoms": 0.37, "density_g_per_cm3": 7.42, "volume_Å3_per_atom": 12.12, "magnetic_order": "antiferromagnetic", "kind_of_order_is_decided_in_this_method": true, "net_moment_μB_per_formula_unit": 0.0, "dimensions_of_bonding": 3, "is_polar": false, "nearest_neighbours_Å": {"Mn–C": 1.97, "Mn–As": 2.49, "Mn–In": 2.87}, "neighbours": {"Mn1": "3 C at 2.08 Å, 3 As at 2.49 Å and 9 Mn (3 at 2.67 and 6 at 3.04 Å) [MnC₃As₃ octahedron, angles 75 to 95°]", "Mn2": "3 C at 1.97 Å, 9 Mn (3 at 2.67 and 6 at 3.04 Å) and 3 In at 2.87 Å", "In": "6 Mn at 2.87 Å and 6 In at 3.04 Å [anticuboctahedron]", "C": "6 Mn (3 at 1.97 and 3 at 2.08 Å)", "As": "6 Mn at 2.49 Å"}, "lowest_mixture_of_other_formulas": [{"formula": "Mn3InC", "space_group": "Pm-3m", "share_of_atoms": 0.511, "formation_energy_eV_per_atom": -0.112, "structure_is_from": "the Materials Project"}, {"formula": "Mn3As2", "space_group": "Ibam", "share_of_atoms": 0.312, "formation_energy_eV_per_atom": -0.43, "structure_is_from": "our own calculations"}, {"formula": "C", "share_of_atoms": 0.148}, {"formula": "MnIn4", "space_group": "Im-3m", "share_of_atoms": 0.028, "formation_energy_eV_per_atom": -0.039, "structure_is_by_analogy": true}], "energy_above_that_mixture_meV_per_atom": 126}, "structure": {"cell": {"a": 3.041, "c": 12.104}, "sites": [["Mn", "2g", 0, 0, 0.354], ["Mn", "2h", "1/3", "2/3", 0.1879], ["In", "1a", 0, 0, 0], ["C", "2i", "2/3", "1/3", 0.2619], ["As", "1d", "1/3", "2/3", 0.5]], "relaxed_in": "r²SCAN", "before_relaxation": {"source": "a calculated one from the Open Quantum Materials Database", "space_group": "P-6m2", "cell": {"a": 3.03, "c": 12.081}, "sites": [["Mn", "2g", 0, 0, 0.3508], ["Mn", "2h", "1/3", "2/3", 0.188], ["In", "1a", 0, 0, 0], ["C", "2i", "2/3", "1/3", 0.264], ["As", "1d", "1/3", "2/3", 0.5]]}}, "notes_on_the_results": {"notes": ["The states at the Fermi level are averaged over about 0.1 eV. Its bands overlap so little that this average may be what gives it most of them, so they and the Sommerfeld coefficient are only rough.", "Through its 3 C and 3 As, Mn1 shares a face with 1 Mn, edges with 9 Mn, and corners with 9 Mn (Mn–C/As–Mn 139 to 175°). Through its 3 C, Mn2 shares edges with 3 Mn, and corners with 9 Mn (Mn–C–Mn 101 to 175°). That count leaves out In.", "The formation energy is relative to antiferromagnetic δ-Mn (lower in r²SCAN than its usual form), tetragonal In, graphite and black As (not its usual form).", "It has no gap, as the valence and conduction bands overlap, by at least 0.19 eV."]}, "run_times": {"relaxation_and_ground_state": ["The learned potential PET-OMat, first guess at the structure, which DFT may not use (8 atoms): 5 s on 4 vCPUs (AMD EPYC).", "r²SCAN single point, 19 runs: from 8 s (8 atoms, 432 k-points, light settings) to 25 s (8 atoms, 1,024 k-points, spin-polarised) on 4 vCPUs (Intel Xeon), summing to 5.3 min.", "r²SCAN single point, 11 runs (spin-polarised): from 10 s (16 atoms, 216 k-points, light settings) to 23 s (16 atoms, 288 k-points, light settings) on 16 vCPUs (Intel Xeon), summing to 2.7 min.", "r²SCAN relaxation, 7 runs (spin-polarised): from 14 s (8 atoms, 432 k-points, 6 steps) to 39 s (16 atoms, 192 k-points, 7 steps) on 16 vCPUs (Intel Xeon), summing to 2.9 min.", "r²SCAN single point with band energies, 4 runs (8 atoms, 1,024 k-points, spin-polarised): from 15 s (bands at 57 k-points) to 37 s (bands at 933 k-points) on 16 vCPUs (Intel Xeon), summing to 1.7 min.", "Together these used 2.3 vCPU-hours."]}}